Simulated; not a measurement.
{"formula": "GdMoO4F", "space_group": "P2_1/c", "property": "electronic permittivity and Born charges", "method": {"name": "HSE06 perturbation theory, with the ions held, on the structure from r²SCAN, in its magnetic order", "program": "dft", "known_error": "In our tests of HSE06 on 15 magnetic insulators, beside four in which it gave no value or didn't finish, the electronic permittivity was typically 6% from the measured one, and no crystal's mean error was much over 10%, except in two compounds of Eu, whose values were 20 and 51% too high."}, "notes": ["The indices and the reflectance, at normal incidence, hold well below the gap and above the vibrations, and the polarisability is by Clausius and Mossotti's relation. A single permittivity is a mean over directions, and the single index and the reflectance follow from the mean electronic permittivity. The principal indices are listed lowest first, and the birefringence is their spread.", "Tensors have x along a and y in the plane of a and b, and a Born tensor is that of the atom at its site's listed position, with a row for each direction of the field. An element's sites are numbered in the structure's order.", "The structure's stability wasn't tested in HSE06.", "The remaining notes are on the crystal's structure and ground state.", "In a wide-gap oxide of Ti, V, Nb, Ta, Mo or W, the gap in r²SCAN is typically 0 to 15% below the measured edge of absorption, by our tests.", "r²SCAN can choose the wrong magnetic order, or give one to a crystal that really has none."], "caution": "The crystal's structure or ground state is in some doubt; see the notes after the results.", "structure": {"cell": {"a": 5.257, "b": 12.41, "c": 6.74, "beta": 112.95}, "sites": [["Gd", "4e", 0.1385, 0.0527, 0.2993], ["Mo", "4e", 0.4223, 0.1428, 0.8701], ["O", "4e", 0.1953, 0.0661, 0.9606], ["O", "4e", 0.2665, 0.6535, 0.4106], ["O", "4e", 0.308, 0.2257, 0.2927], ["O", "4e", 0.4939, 0.0695, 0.6658], ["F", "4e", 0.0459, 0.5991, 0.9616]], "relaxed_in": "r²SCAN", "starting_structure": "a calculated one from the Materials Project"}, "values": {"electronic_permittivity": 3.37, "refractive_index": 1.84, "principal_refractive_indices": [1.816, 1.829, 1.862], "birefringence": 0.045, "reflectance_below_the_gap": 0.087, "electronic_polarisability_Å3_per_formula_unit": 10.7, "electronic_permittivity_tensor": [[3.3, 0, -0.01], [0, 3.47, 0], [-0.01, 0, 3.35]], "born_charges_e": [{"site": "Gd", "mean": 4.49, "tensor": [[4.46, 0.03, -0.15], [0.52, 4.5, 0.01], [-0.01, -0.06, 4.51]]}, {"site": "Mo", "mean": 4.5, "tensor": [[4.26, -0.04, 0.07], [-0.17, 4.8, -0.03], [-0.07, -0.15, 4.45]]}, {"site": "O1", "mean": -2.08, "tensor": [[-2.69, -1.17, 0.66], [-1.24, -1.88, 0.11], [0.68, 0.37, -1.66]]}, {"site": "O2", "mean": -1.64, "tensor": [[-1.9, -0.23, -1.4], [-0.15, -0.83, -0.07], [-1.35, -0.23, -2.19]]}, {"site": "O3", "mean": -1.9, "tensor": [[-0.92, -0.94, -0.09], [-0.91, -3.78, -0.62], [-0.15, -0.8, -0.99]]}, {"site": "O4", "mean": -2.03, "tensor": [[-1.84, 0.99, 0.69], [0.94, -1.73, -0.83], [0.62, -0.91, -2.51]]}, {"site": "F", "mean": -1.35, "tensor": [[-1.37, 0.19, 0.22], [0.26, -1.09, -0.08], [0.27, -0.04, -1.6]]}]}, "ground_state": {"method": "r²SCAN", "program": "dft", "energy_above_hull_meV_per_atom": 0, "magnetic_order": "antiferromagnetic", "kind_of_order_is_decided_in_this_method": false}, "notes_on_the_results": {"notes": ["The remaining notes are on the crystal's structure and ground state.", "The magnetic order is undecided, since the lowest states are too close to rank with confidence."]}, "run_times": {"this_property": ["HSE06 single point (28 atoms, 8 k-points, spin-polarised): 49 s on 16 vCPUs (Intel Xeon).", "HSE06 DFPT permittivity and Born charges with their ground state (28 atoms, 8 k-points, further k-points of its own for the field's response, spin-polarised): 6.5 min on 32 vCPUs (Intel Xeon).", "Together these used 3.7 vCPU-hours."]}}